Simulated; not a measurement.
{"formula": "LiZnN", "space_group": "F-43m", "property": "effective masses", "method": {"name": "r²SCAN without spin–orbit coupling or phonons, as the bare bands' conductivity masses, averaged over each edge's carriers at 300 K", "program": "The DFT code and BoltzTraP2 26.3.1"}, "notes": ["The distance to the next band is the least at one k-point, among the states within 0.1 eV of the edge."], "caution": "Some of these results are doubtful; see the notes after them.", "structure": {"cell": {"a": 4.863}, "sites": [["Li", "4a", 0, 0, 0], ["Zn", "4b", 0.5, 0.5, 0.5], ["N", "4c", 0.25, 0.25, 0.25]], "relaxed_in": "r²SCAN", "starting_structure": "a measured one from the Crystallography Open Database"}, "values": {"electron_mass_mₑ": 0.16, "electron_density_of_states_mass_mₑ": 0.15, "effective_density_of_conduction_states_at_300_K_per_cm3": 1.4e+18, "conduction_bottom_at": "Γ", "distance_to_the_next_conduction_band_eV": "over 5", "hole_mass_mₑ": 0.87, "hole_density_of_states_mass_mₑ": 2.6, "effective_density_of_valence_states_at_300_K_per_cm3": 1.1e+20, "valence_top_at": "Γ", "distance_to_the_next_valence_band_eV": 0.0}, "ground_state": {"method": "r²SCAN", "program": "dft", "energy_above_hull_meV_per_atom": 0, "magnetic_order": "none"}, "notes_on_the_results": {"notes": ["Electrons, whose edge lies at Γ: 0.16 mₑ in all directions. Their density-of-states mass, with all bands and valleys, is 0.15 mₑ. At the edge's own wavevector, the next band lies 7.36 eV higher. Among the states within 0.1 eV of the edge, that vertical distance falls to about 7.26 eV.", "Three bands meet at the valence top.", "The gap of these bands, 1.05 eV, is well under HSE06's with spin–orbit coupling, 1.89, so a light band's mass is probably too light.", "The remaining notes are on the crystal's structure and ground state.", "Learned potentials relaxed some other structures of this formula and put them higher, and DFT didn't calculate them, so one may still be lower.", "At its size, the gap in r²SCAN is typically 20 to 40% too narrow, by our tests, and can be under half the real one."], "on_the_method": {"known_error": "These bands' gap is far from HSE06's, which our tests don't cover, and a light band's mass can then be off by a factor of two or more."}}, "run_times": {"this_property": ["r²SCAN single point with band energies, 6 runs (3 atoms, 7×7×7 k-mesh): from 3 s (bands at 84 k-points) to 6 s (bands at 320 k-points) on 4 vCPUs (AMD EPYC), summing to 29 s.", "BoltzTraP2, band interpolation and Boltzmann transport (3 atoms, 4 bands, 377 irreducible k-points): 47 s on 4 vCPUs (AMD EPYC).", "Together these used 5.1 vCPU-minutes."]}}